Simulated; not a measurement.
{"formula": "Sr2ZrPd3Sb4", "space_group": "P-4m2", "property": "Mössbauer parameters", "of": {"nucleus": "121Sb"}, "method": {"name": "r²SCAN", "program": "dft", "known_error": "In our tests its isomer shifts missed 16 measured ones by 0.5 mm/s on average, and its quadrupole couplings missed 83 measured ones of various elements, three of them Sb's, by 10% in the median."}, "notes": ["The parameters are for atoms at rest. Velocities are for the γ ray of 37.13 keV. The coupling is eQVzz, for the ground level's tabulated quadrupole moment Q of −543 mb (Stone, IAEA, INDC(NDS)-0833, 2021). A site's number counts its element's sites in the structure's order.", "The isomer shift is against InSb, from the density at the nucleus by a straight line that is fitted to the measured shifts of 16 sites. In our tests that line put InSb itself at +0.47 mm/s, and not at zero. How well it ranks similar crystals hasn't been tested.", "Spin–orbit coupling is left out, which can move the gradients at and beside Sb. In our tests it moved some heavy elements' by next to nothing, and Bi's in Bi₂Se₃ by over half.", "Where the asymmetry is near 1, the signs and Vzz's axis say little."], "structure": {"cell": {"a": 4.593, "c": 11.658}, "sites": [["Sr", "2g", 0, 0.5, 0.2659], ["Zr", "1a", 0, 0, 0], ["Pd", "1b", 0.5, 0.5, 0], ["Pd", "2g", 0, 0.5, 0.6263], ["Sb", "1c", 0.5, 0.5, 0.5], ["Sb", "1d", 0, 0, 0.5], ["Sb", "2g", 0, 0.5, 0.8575]], "relaxed_in": "r²SCAN", "starting_structure": "a calculated one from the Alexandria database"}, "values": {"sites": {"Sb1": {"isomer_shift_mm_per_s": -0.6, "quadrupole_coupling_mm_per_s": 9.71, "Vzz_1e21_V_per_m2": -22.2, "asymmetry": 0, "Vzz_axis": "along c"}, "Sb2": {"isomer_shift_mm_per_s": -0.91, "quadrupole_coupling_mm_per_s": 10.86, "Vzz_1e21_V_per_m2": -24.8, "asymmetry": 0, "Vzz_axis": "along c"}, "Sb3": {"isomer_shift_mm_per_s": 1.74, "quadrupole_coupling_mm_per_s": -6.77, "Vzz_1e21_V_per_m2": 15.5, "asymmetry": 0.91, "Vzz_axis": "at right angles to c"}}, "mean_isomer_shift_mm_per_s": 0.49}, "ground_state": {"method": "r²SCAN", "program": "dft", "energy_above_hull_meV_per_atom": 59, "magnetic_order": "none"}, "notes_on_the_results": {"notes": ["By Löwdin's projections, Sb1's valence shell holds 1.61 s and 3.41 p electrons, of which the p orbital along the axis of Vzz holds 1.31 electrons, and the two across it 1.05 each on average; Sb2's valence shell holds 1.62 s and 3.38 p electrons, of which the p orbital along the axis of Vzz holds 1.32 electrons, and the two across it 1.03 each on average; Sb3's valence shell holds 1.48 s and 3.78 p electrons, of which the p orbital along the axis of Vzz holds 1.22 electrons, and the two across it 1.28 each on average. These counts move charge from anions to cations, so they compare only between sites with like neighbours, and to about 0.03 electron. In our tests such counts followed large changes of a gradient, but not always those of about 10%. In a few test crystals an s electron was worth about −19 mm/s of shift, and a p electron +1."]}, "run_times": {"this_property": ["r²SCAN single point with electric field gradients, 2 runs (10 atoms): 19 s (768 k-points) and 31 s (1,620 k-points) on 16 vCPUs (AMD EPYC).", "r²SCAN single point (10 atoms, 384 k-points): 42 s on 4 vCPUs (AMD EPYC).", "Together these used 16 vCPU-minutes."]}}